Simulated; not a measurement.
{"material": "amorphous SiO₂/largely crystalline HfO₂ with an oxide layer of 50% La and 50% Na, at 10.9×10¹⁴ cations/cm²", "family": "thinner and thicker dipole layers between amorphous silica and largely crystalline hafnia", "design": {"dopant": "Na", "codopant": "La", "share": 50, "cations": 12}, "added_cations_1e14_per_cm2": {"La": 5.44, "Na": 5.44}, "method": "Learned potentials made this structure. NEP89 quenched the two films, and PET-MAD relaxed them, and then, with every mass set to 25 u, melted the middle of the stack at 5000 K, held it at 3200 K for 4.5 ps, cooled it to 1400 K in 9 ps and then to 100 K, and relaxed it. r²SCAN at 500 eV (PAW, Γ point, dipole correction) then relaxed it for up to 12 steps, towards 0.12 eV/Å. Atoms tagged 0 stayed where the potentials put them, and those tagged 2 moved as one body. The undoped stacks' and crystalline oxides' values were calculated beforehand in the DFT code, with the same PAW files. A threshold shift is the vacuum step of a blank, which is the same stack with a layer of HfO₂, less this stack's. The blank's layer has as many cations as this one. What HSE06 adds to the blank is taken from a blank with eight. No cell was tested for whether bonds still join the silica to the hafnia.", "check_against_measurements": "At this dose the method failed its check. With La, Al and Y, mean shifts from the blank were 0.37 V off, where predicting no shift gives 0.29, though the three came out in the measured order. From the stack with no layer, which wasn't the check's zero, they were 0.20 V off. The measured values were interpolated or scaled from other doses, and the other elements and quantities are unchecked at this one. Measured with La alone, in other stacks: −55 mV for each 10¹⁴/cm² (Suarez-Segovia et al., IEEE Electron Device Letters), and −0.35 V from a cap of unknown dose (Sato et al., VLSI Symposium 2008). No measured shift was compared for Na.", "limits": "There is no silicon channel, gate metal or fixed charge, and the layer was put at the interface by hand. The potentials have no explicit long-range electrostatics. PET-MAD's energies favour large dipoles more than r²SCAN's do, so it probably exaggerates differences between layers. The slab's free faces can set its gap. The melt's height is fixed by an assumed volume for each oxide, which the added thickness mostly repeats.", "note": "This is one small glass. Its step scatters from glass to glass by 0.6 to 1.2 V, depending on the layer, so only the mean of many is a prediction. A state's shares are as the DFT code divides it among the atoms, and another division would give other shares.", "zero_of_the_shifts": "The blank only adds HfO₂ to HfO₂, which should shift nothing, yet its vacuum step lies 0.41 ± 0.05 V from that of the stack with no layer, for an unknown cause. So the zero of these shifts is unsure by about that much, and those from the blank were mostly more negative than the measured ones.", "threshold_shift_of_all_cells_V": {"mean": -1.613, "standard_error": 0.081, "cells": 126, "mean_from_the_stack_with_no_layer": -1.198}, "r2SCAN": {"vacuum_step_hafnia_less_silica_eV": 0.257, "slab_gap_eV": 3.915, "highest_filled_state_shares": {"O": 0.88, "Si": 0.0, "Hf": 0.01, "La": 0.1, "Na": 0.01}, "lowest_empty_state_shares": {"O": 0.62, "Si": 0.16, "Hf": 0.02, "La": 0.16, "Na": 0.04}, "threshold_shift_V": -2.088, "largest_force_left_eV_per_angstrom": 0.102, "dopants": {"La": {"effective_coordination_number": 4.9, "oxygen_bond_angstrom": 2.42, "share_of_its_oxygens_on_Si": 0.3, "share_of_its_oxygens_on_Hf": 0.7}, "Na": {"effective_coordination_number": 4.55, "oxygen_bond_angstrom": 2.371, "share_of_its_oxygens_on_Si": 0.56, "share_of_its_oxygens_on_Hf": 0.48}}, "Si_O_Si_bridges": 42, "oxygens_on_one_Si": 12, "O_O_bonds": 0}, "structure_from_the_learned_potentials": {"cell_angstrom": [10.5, 10.5, 30.0], "elements": "O Si O Si O O O Si Si Si Si O O O O O O O Si O O O O O O O O Si Si O O O Si Si Si Si O O O O O Si O Si Si O O Si O O O Si Si Si O O Si O O O O O O O O O O Si Si O O Si O O O Hf Hf O O O O Hf Hf O O Hf O O O Hf Hf O Hf O O O O O O Hf Hf Hf O Hf Hf O O O O O O O O O Hf Hf Hf O O O O Hf Hf O O O Hf O O Hf O Hf Hf O Hf O O O O Hf O O O O La Na La O La O Na O La O O O La La Na Na Na O O Na O O O O", "tags": "000111001000100001110011001000101100001100001110000111111100111110111110122111221122221221111121112222111211111111122221222222111121212122122222111111111111111111111111", "positions_angstrom": [[5.39, 8.342, 5.846], [2.246, 3.444, 5.93], [2.34, 6.485, 7.914], [3.634, 8.947, 10.891], [8.897, 5.417, 10.453], [8.446, 0.303, 17.937], [1.194, 2.421, 5.212], [0.856, 8.887, 6.428], [7.765, 4.371, 10.068], [4.861, 2.137, 6.544], [2.404, 6.354, 6.285], [0.125, 1.775, 7.537], [9.634, 9.431, 10.485], [1.341, 10.381, 5.991], [5.27, 7.155, 8.161], [6.27, 3.005, 6.556], [5.158, 4.375, 8.405], [3.595, 3.786, 10.257], [2.317, 0.996, 10.878], [5.485, 6.169, 12.915], [3.773, 2.955, 5.637], [7.704, 4.504, 8.44], [9.538, 0.185, 12.884], [5.641, 2.237, 10.209], [3.962, 6.274, 5.916], [1.108, 8.76, 8.026], [2.637, 7.969, 10.045], [6.443, 4.4, 7.409], [5.823, 9.786, 6.46], [7.312, 9.922, 5.871], [7.399, 0.291, 10.184], [1.628, 7.661, 5.69], [6.179, 4.813, 12.402], [6.947, 1.627, 10.98], [0.986, 2.712, 8.517], [5.941, 8.342, 9.017], [6.418, 5.698, 6.417], [5.719, 9.681, 8.088], [3.467, 10.468, 10.362], [0.423, 8.429, 12.726], [4.353, 1.982, 8.095], [0.433, 1.247, 6.034], [5.031, 0.62, 5.986], [8.786, 10.09, 6.423], [10.411, 9.693, 11.914], [5.14, 8.402, 10.433], [8.422, 9.286, 14.728], [1.553, 7.498, 8.927], [9.752, 8.802, 6.16], [9.444, 0.815, 5.572], [1.853, 4.984, 5.595], [3.534, 3.508, 11.892], [10.471, 5.091, 10.326], [8.423, 7.931, 15.665], [1.199, 0.12, 11.572], [2.748, 4.605, 12.705], [9.511, 0.063, 14.534], [2.966, 1.99, 11.997], [0.121, 3.906, 9.164], [8.699, 10.322, 8.039], [7.524, 8.304, 9.34], [6.397, 4.947, 10.766], [5.026, 3.612, 12.559], [0.565, 6.51, 9.732], [1.701, 1.816, 9.647], [2.088, 3.343, 7.529], [0.388, 4.576, 11.777], [8.374, 9.722, 9.512], [4.67, 3.053, 9.254], [8.046, 2.855, 10.626], [6.773, 1.308, 12.5], [5.295, 6.881, 6.56], [6.007, 3.876, 15.458], [7.846, 0.678, 24.784], [7.518, 9.428, 22.97], [4.999, 5.754, 20.606], [7.785, 4.751, 15.273], [1.008, 7.875, 21.106], [10.287, 0.683, 24.733], [4.99, 9.435, 22.774], [6.096, 7.622, 21.186], [4.456, 0.354, 17.56], [1.156, 4.178, 23.259], [2.596, 4.177, 24.786], [5.037, 7.683, 24.732], [8.992, 5.928, 24.359], [9.879, 7.79, 16.364], [7.846, 4.178, 24.788], [2.269, 2.428, 22.971], [7.676, 4.688, 19.218], [0.887, 4.629, 13.792], [5.757, 1.833, 18.357], [2.308, 8.467, 19.072], [6.165, 0.47, 21.099], [2.596, 0.677, 24.785], [4.422, 7.68, 14.965], [7.505, 8.229, 16.98], [8.788, 8.555, 19.854], [7.518, 2.43, 22.972], [3.741, 5.928, 24.36], [3.742, 9.427, 24.359], [6.406, 4.18, 23.26], [9.056, 1.463, 15.149], [9.148, 9.001, 18.027], [10.041, 2.368, 20.579], [2.268, 9.428, 22.971], [0.907, 4.051, 21.103], [3.312, 10.108, 19.983], [0.605, 2.453, 18.928], [0.955, 0.824, 21.131], [1.351, 6.631, 18.843], [6.509, 4.48, 21.033], [0.484, 10.268, 15.196], [3.99, 7.531, 19.749], [7.194, 0.939, 19.437], [1.155, 0.678, 23.26], [8.992, 2.429, 24.361], [10.287, 4.184, 24.729], [10.241, 2.435, 22.775], [9.249, 5.642, 19.829], [7.847, 7.678, 24.785], [1.156, 7.678, 23.257], [8.992, 9.428, 24.36], [2.596, 7.677, 24.783], [10.24, 9.438, 22.774], [10.24, 5.937, 22.774], [5.071, 9.265, 20.638], [8.928, 0.649, 20.705], [6.015, 5.748, 18.828], [0.508, 5.952, 20.491], [2.268, 5.927, 22.971], [10.217, 9.613, 20.755], [6.406, 7.678, 23.259], [8.151, 4.647, 17.247], [6.405, 0.678, 23.259], [9.689, 4.329, 14.777], [7.519, 5.928, 22.973], [10.287, 7.683, 24.73], [0.523, 9.53, 18.818], [3.741, 2.427, 24.361], [4.991, 2.434, 22.777], [5.036, 4.182, 24.732], [5.037, 0.68, 24.731], [4.99, 5.937, 22.776], [1.974, 8.47, 14.442], [4.741, 3.854, 17.8], [2.836, 2.259, 20.106], [7.492, 4.393, 13.177], [3.997, 5.16, 14.856], [8.241, 2.784, 19.624], [4.155, 5.984, 9.842], [7.656, 6.764, 14.86], [0.841, 1.913, 16.585], [3.889, 5.715, 16.916], [1.582, 6.244, 14.646], [2.973, 1.701, 17.668], [5.775, 8.38, 13.518], [5.154, 7.454, 17.375], [5.421, 1.907, 14.139], [0.499, 5.85, 16.847], [8.756, 2.509, 13.028], [5.192, 0.281, 15.805], [5.843, 9.726, 18.797], [7.184, 1.535, 16.361], [3.612, 8.802, 12.482], [3.225, 9.049, 17.407], [1.798, 3.374, 15.064], [3.706, 4.332, 20.133]]}, "structure_after_r2SCAN": {"cell_angstrom": [10.5, 10.5, 30.0], "elements": "O Si O Si O O O Si Si Si Si O O O O O O O Si O O O O O O O O Si Si O O O Si Si Si Si O O O O O Si O Si Si O O Si O O O Si Si Si O O Si O O O O O O O O O O Si Si O O Si O O O Hf Hf O O O O Hf Hf O O Hf O O O Hf Hf O Hf O O O O O O Hf Hf Hf O Hf Hf O O O O O O O O O Hf Hf Hf O O O O Hf Hf O O O Hf O O Hf O Hf Hf O Hf O O O O Hf O O O O La Na La O La O Na O La O O O La La Na Na Na O O Na O O O O", "tags": "000111001000100001110011001000101100001100001110000111111100111110111110122111221122221221111121112222111211111111122221222222111121212122122222111111111111111111111111", "positions_angstrom": [[5.39, 8.342, 5.846], [2.246, 3.444, 5.93], [2.34, 6.485, 7.914], [3.616, 9.02, 10.85], [8.876, 5.467, 10.403], [8.234, 0.608, 17.751], [1.194, 2.421, 5.212], [0.856, 8.887, 6.428], [7.731, 4.418, 10.069], [4.861, 2.137, 6.544], [2.404, 6.354, 6.285], [0.125, 1.775, 7.537], [9.643, 9.484, 10.457], [1.341, 10.381, 5.991], [5.27, 7.155, 8.161], [6.27, 3.005, 6.556], [5.158, 4.375, 8.405], [3.542, 3.818, 10.198], [2.327, 1.042, 10.885], [5.435, 6.344, 12.779], [3.773, 2.955, 5.637], [7.704, 4.504, 8.44], [9.502, 0.372, 12.746], [5.6, 2.258, 10.217], [3.962, 6.274, 5.916], [1.108, 8.76, 8.026], [2.634, 8.008, 10.028], [6.443, 4.4, 7.409], [5.823, 9.786, 6.46], [7.312, 9.922, 5.871], [7.384, 0.33, 10.18], [1.628, 7.661, 5.69], [6.119, 4.966, 12.337], [6.906, 1.657, 10.985], [0.986, 2.712, 8.517], [5.941, 8.342, 9.017], [6.418, 5.698, 6.417], [5.719, 9.681, 8.088], [3.473, 10.54, 10.308], [0.311, 8.542, 12.772], [4.353, 1.982, 8.095], [0.433, 1.247, 6.034], [5.031, 0.62, 5.986], [8.786, 10.09, 6.423], [10.386, 9.787, 11.896], [5.121, 8.449, 10.414], [8.331, 9.504, 14.567], [1.553, 7.498, 8.927], [9.752, 8.802, 6.16], [9.444, 0.815, 5.572], [1.853, 4.984, 5.595], [3.47, 3.616, 11.843], [10.441, 5.098, 10.304], [8.351, 8.146, 15.512], [1.24, 0.128, 11.575], [2.672, 4.77, 12.56], [9.418, 0.278, 14.399], [2.952, 2.075, 11.988], [0.121, 3.906, 9.164], [8.699, 10.322, 8.039], [7.522, 8.327, 9.346], [6.353, 5.033, 10.695], [4.966, 3.758, 12.492], [0.575, 6.51, 9.736], [1.686, 1.833, 9.651], [2.088, 3.343, 7.529], [0.285, 4.542, 11.753], [8.361, 9.755, 9.518], [4.644, 3.068, 9.248], [7.989, 2.902, 10.64], [6.699, 1.32, 12.499], [5.295, 6.881, 6.56], [5.942, 4.119, 15.306], [7.653, 1.124, 24.587], [7.325, 9.874, 22.774], [4.793, 6.173, 20.437], [7.729, 4.967, 15.163], [0.844, 8.322, 20.911], [10.094, 1.129, 24.536], [4.797, 9.88, 22.577], [5.906, 8.054, 20.991], [4.254, 0.682, 17.402], [0.963, 4.624, 23.062], [2.402, 4.622, 24.589], [4.844, 8.128, 24.536], [8.799, 6.374, 24.162], [9.787, 8.046, 16.245], [7.653, 4.624, 24.591], [2.076, 2.874, 22.775], [7.481, 5.089, 19.087], [0.828, 4.827, 13.73], [5.568, 2.167, 18.12], [2.099, 8.85, 18.894], [5.964, 0.887, 20.887], [2.403, 1.123, 24.588], [4.39, 7.911, 14.87], [7.37, 8.478, 16.773], [8.645, 8.914, 19.685], [7.325, 2.875, 22.775], [3.548, 6.373, 24.164], [3.549, 9.872, 24.162], [6.213, 4.625, 23.064], [8.929, 1.675, 14.987], [8.975, 9.323, 17.854], [9.829, 2.798, 20.397], [2.075, 9.874, 22.774], [0.717, 4.473, 20.901], [3.123, 10.51, 19.732], [0.378, 2.862, 18.734], [0.76, 1.267, 20.931], [1.146, 7.022, 18.684], [6.315, 4.902, 20.873], [0.383, 10.514, 15.078], [3.774, 7.916, 19.596], [7.007, 1.322, 19.236], [0.962, 1.124, 23.063], [8.799, 2.874, 24.164], [10.094, 4.629, 24.533], [10.048, 2.881, 22.578], [9.052, 6.019, 19.699], [7.654, 8.124, 24.588], [0.963, 8.124, 23.06], [8.798, 9.874, 24.163], [2.403, 8.122, 24.587], [10.047, 9.883, 22.577], [10.047, 6.383, 22.577], [4.866, 9.678, 20.457], [8.737, 1.06, 20.502], [5.828, 6.145, 18.674], [0.301, 6.38, 20.343], [2.075, 6.372, 22.774], [10.039, 10.051, 20.556], [6.213, 8.124, 23.063], [7.982, 5.038, 17.126], [6.212, 1.123, 23.062], [9.658, 4.482, 14.76], [7.326, 6.373, 22.776], [10.094, 8.129, 24.533], [0.329, 9.937, 18.604], [3.548, 2.873, 24.164], [4.798, 2.88, 22.58], [4.843, 4.628, 24.535], [4.844, 1.125, 24.535], [4.797, 6.382, 22.579], [1.935, 8.696, 14.474], [4.61, 4.198, 17.7], [2.618, 2.674, 19.915], [7.464, 4.559, 13.062], [3.925, 5.389, 14.751], [8.018, 3.177, 19.444], [4.188, 6.026, 9.935], [7.636, 6.969, 14.673], [0.656, 2.224, 16.451], [3.732, 6.014, 16.772], [1.541, 6.455, 14.555], [2.77, 2.027, 17.52], [5.766, 8.611, 13.432], [4.995, 7.814, 17.242], [5.259, 2.061, 14.007], [0.509, 6.146, 16.728], [8.746, 2.715, 12.926], [4.968, 0.504, 15.644], [5.65, 10.065, 18.603], [6.997, 1.72, 16.13], [3.57, 8.944, 12.437], [2.994, 9.352, 17.179], [1.783, 3.584, 14.911], [3.528, 4.738, 19.947]]}, "run_times": ["melt and quench of 2 cells with the learned potential PET-MAD, 64 runs (168 atoms): 3,001 to 10,819 s each on 4 vCPUs (AMD EPYC, Intel Xeon).", "r²SCAN relaxation, 126 runs (168 atoms): 140 to 1,086 s each on 16 vCPUs (AMD EPYC, Intel Xeon).", "HSE06 single point, 4 runs (168 atoms): 629 to 934 s each on 16 vCPUs (AMD EPYC, Intel Xeon)."]}